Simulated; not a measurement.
{"formula": "MgCd3O4", "space_group": "P-43m", "property": "point defect", "of": {"defect": "O vacancy"}, "method": {"name": "HSE06 supercell at one k-point, with the atoms held where r²SCAN left them after a search in PBEsol, and corrected for its size", "program": "VASP 6.6.1, with our DFT code for the band gap and the permittivities, and pydefect 0.10.1 for the correction", "known_error": "Seven anion vacancies' levels were 0.5 eV from measured ones on average."}, "notes": ["Charges from +2 to 0 were calculated, in a supercell of 64 atoms whose images lie 9.9 Å apart. There, at one mean-value k-point, away from Γ, VASP relaxed seven defect structures with PBEsol, and then, with r²SCAN, the best at each charge that the defect held. A relaxation stops, often at its first step in the second functional, once it is predicted to gain under 4 meV more in the first or 8 meV in the second, and that gain is counted. One that runs out of steps may have up to 50 meV left. The size correction (after Kumagai and Oba) uses a static permittivity of 9.4.", "The remaining notes are on the crystal's structure and ground state.", "The gap of an oxide of Zn, Cd, In or tetravalent Sn in r²SCAN is often half the real one."], "caution": "Some of these results are doubtful; see the notes after them.", "structure": {"cell": {"a": 4.938}, "sites": [["Mg", "1a", 0, 0, 0], ["Cd", "3c", 0, 0.5, 0.5], ["O", "4e", 0.2315, 0.2315, 0.2315]], "relaxed_in": "r²SCAN", "starting_structure": "a calculated one from the Alexandria database"}, "values": {"host_band_gap_eV": 1.83, "stable_charges": [2, 0], "further_charges_may_be_stable": true, "transition_levels": [{"charges": "+2/0", "above_valence_band_eV": 1.33, "below_conduction_band_eV": 0.5}]}, "ground_state": {"method": "r²SCAN", "program": "our DFT code", "energy_above_hull_meV_per_atom": 110, "magnetic_order": "none"}, "notes_on_the_results": {"notes": ["VASP then ran HSE06 on three of the defect's structures and on the perfect cell, with the atoms held. Those are the states that were stable in r²SCAN or might become so, and the hybrid hasn't tested any other charge. The valence-band top is the perfect cell's highest level, moved by r²SCAN's step from its k-point to the true top, and the gap of 1.8 eV is HSE06's by our DFT code.", "As the Fermi level rises through the gap, the defect's charge goes from +2 to 0. (+2/0) lies 1.33 eV above the valence-band top and 0.50 eV below the conduction-band bottom. It takes more than one electron at once, but there the charge +1 lies 0.10 eV higher, so near that a negative U isn't shown. No negative state was found to be stable in the gap.", "Counting from the valence-band top, the study from r²SCAN's energies, in the same gap, has (+2/0) at 1.27 eV.", "At a charge of +2, its nearest Mg (at first 1.98 Å away) moves about 0.45 Å outwards, and its 3 nearest Cd (at first 2.20 Å away) move about 0.4 Å outwards. At a charge of 0, its nearest Mg (at first 1.98 Å away) moves about 0.3 Å outwards, and its 3 nearest Cd (at first 2.20 Å away) move about 0.3 Å inwards.", "No run was made at a negative charge, since the search stops where PBEsol shows no level of the defect's own for more electrons, so such a state isn't ruled out.", "The remaining notes are on the crystal's structure and ground state.", "Another structure of this formula, one built by analogy with a form of CaCd₃O₄, in space group Cmmm, lies 49 meV per atom below the crystal."]}, "run_times": {"this_property": ["Our DFT code, r²SCAN single point (8 atoms, 5×5×5 k-mesh): 4 s on 4 vCPUs (AMD EPYC 9R45).", "Our DFT code, HSE06 single point (8 atoms, 128 k-points): 15 s on 16 vCPUs (AMD EPYC).", "Our DFT code, HSE06 single point with band energies (8 atoms, 128 k-points, bands at 1 k-point): 24 s on 16 vCPUs (AMD EPYC).", "Our DFT code, r²SCAN single point with band energies (8 atoms, 256 k-points, bands at 4 k-points): 8 s on 4 vCPUs (AMD EPYC).", "Our DFT code, r²SCAN DFPT Γ-point phonons, permittivity and Born charges with their ground state (8 atoms, 256 k-points, further k-points of its own for the field's response): 47 s on 16 vCPUs (AMD EPYC).", "pydefect, finite-size charge corrections, 8 runs: 2 s each on 4 vCPUs, summing to 16 s.", "Its runs, timed or not, include those on the perfect crystal, and the semilocal search for the defect's structures."]}}